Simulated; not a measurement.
{"formula": "Ca2Ni3CuSi4", "space_group": "P-4m2", "property": "electric field gradients and quadrupole couplings", "method": {"name": "r²SCAN", "program": "our DFT code", "known_error": "In our tests on 74 crystals, 83 quadrupole couplings of various elements lay typically 10% from the measured ones, and within 25% four times in five, though small ones can be far off."}, "notes": ["The gradients are for atoms at rest. Vzz is the tensor's principal value of largest size. A coupling is the size of eQVzz/h, for the isotope's tabulated quadrupole moment Q (Stone, IAEA, INDC(NDS)-0833, 2021). A site's number counts its element's sites in the structure's order."], "caution": "Some of these results are doubtful; see the notes after them.", "structure": {"cell": {"a": 3.973, "c": 9.596}, "sites": [["Ca", "2g", 0, 0.5, 0.2514], ["Ni", "1a", 0, 0, 0], ["Ni", "2g", 0, 0.5, 0.6248], ["Cu", "1b", 0.5, 0.5, 0], ["Si", "1c", 0.5, 0.5, 0.5], ["Si", "1d", 0, 0, 0.5], ["Si", "2g", 0, 0.5, 0.869]], "relaxed_in": "r²SCAN", "starting_structure": "a calculated one from the Alexandria database"}, "values": {"sites": {"Ca": {"Vzz_1e21_V_per_m2": 1.22, "asymmetry": 0.23, "isotope": "43Ca", "quadrupole_coupling_size_MHz": 1.2, "highest_NQR_line_MHz": 0.256}, "Ni1": {"Vzz_1e21_V_per_m2": -0.27, "asymmetry": 0.0, "isotope": "61Ni", "quadrupole_coupling_size_MHz": 1.06, "highest_NQR_line_MHz": 0.531}, "Ni2": {"Vzz_1e21_V_per_m2": -0.99, "asymmetry": 0.12, "isotope": "61Ni", "quadrupole_coupling_size_MHz": 3.88, "highest_NQR_line_MHz": 1.94}, "Cu": {"Vzz_1e21_V_per_m2": 1.34, "asymmetry": 0.0, "Vzz_axis": "along c", "isotope": "63Cu", "quadrupole_coupling_size_MHz": 7.14, "highest_NQR_line_MHz": 3.57}, "Si1": {"Vzz_1e21_V_per_m2": -3.06, "asymmetry": 0.0}, "Si2": {"Vzz_1e21_V_per_m2": -3.21, "asymmetry": 0.0}, "Si3": {"Vzz_1e21_V_per_m2": -0.45, "asymmetry": 0.78}}}, "ground_state": {"method": "r²SCAN", "program": "our DFT code", "energy_above_hull_meV_per_atom": 29, "magnetic_order": "none"}, "notes_on_the_results": {"notes": ["By Löwdin's projections, Cu's d orbitals hold 9.66 electrons, and dxy + dx²−y² − (dxz + dyz)/2 − dz² is 0.00, with z along the axis of Vzz. These counts move charge from anions to cations, so they compare only between sites with like neighbours, and to about 0.03 electron. A positive imbalance makes Vzz more positive, but uneven p orbitals, which aren't counted, often outweigh it.", "The gradient at Ni1 and Ni2 is less sure than the known error says. In our repeats of gradients over 0.3 × 10²¹ V/m² that passed our other checks, our DFT code's and VASP's sizes differed by over a quarter at 17 of 48 sites of Ni and 12 of 44 of Ir, against 4% of all others.", "At Ca, Ni1, Ni2, Si1, Si2 and Si3, a coarser mesh of k-points may change the gradient by up to a quarter, or by 0.04 × 10²¹ V/m² where it is small."]}, "run_times": {"this_property": ["Our DFT code, r²SCAN single point with electric field gradients (10 atoms, 2,700 k-points): 25 s on 16 vCPUs (AMD EPYC).", "Our DFT code, r²SCAN single point with electric field gradients (10 atoms, 1,280 k-points): 47 s on 4 vCPUs (AMD EPYC).", "Our DFT code, r²SCAN single point (10 atoms, 588 k-points): 36 s on 4 vCPUs (AMD EPYC).", "Together these used 12 vCPU-minutes."]}}